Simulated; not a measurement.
{"series": "Wet etching of SiH₂(NH₂)–H, with 3 further water molecules", "what_changes": "the etchant", "about": "These values are gathered from the members' own records, and the series may have further members that aren't given here. A pair of members is compared in the methods that have both. The methods disagree on it if two put it in opposite orders, each by more than any stated margin, and it's otherwise too close to tell if one is within that margin. Signs are counted likewise. A percentage is null where the mean size is within the margin. Agreement between methods doesn't show that they're right.", "quantities": [{"quantity": "the free-energy barrier at 25 °C, in kJ/mol, as the largest rise from the separate reactants, their complex or an intermediate", "methods_and_checks": ["Each cluster is a free molecule, whose name gives the bond that breaks after a dash, or as atoms 1 and 2 of its SMILES, and one step's rate isn't a film's etch rate. The functionals' values are def2-TZVPD single points by PySCF 2.15.1, in SMD water unless another continuum is named, on B3LYP-D4's structures, which a learned potential proposed, and with B3LYP-D4's vibrations. Any CCSD(T) is Psi4 1.11's DLPNO, with MP2's correction to the basis limit and ωB97M-V's solvation. The separate reactants are the cluster alone, and the etchant with its waters, each at 1 mol/L but for water, which is pure. Every method's barrier is along the path whose top is the lowest found by ωB97M-V, though it may start from a minimum beside that path, and every method's highest free energy is on that same path, which needn't be the lowest by the other methods. These calculations missed their check against measurements. ωB97M-V's barriers are 13 kJ/mol (17%) off on average for molecules in water, and order 49 of 53 clearly different pairs rightly, but its differences are about as far off as the measured ones are large. Against films' etch rates it's 27 kJ/mol (30%) off for Si, Ge and their compounds, and 44 (54%) too low for metals' oxides. It orders only 24 of 35 clear pairs of films rightly, and wrongly makes nitride faster than silica in dilute HF, and Ge slower than Si in H₂O₂.", {"for": ["OH⁻"], "about": "Water's own path also runs in such a bath, so a barrier above water's doesn't mean that this etchant slows the step."}, {"for": ["H₂O₂, as an oxidant", "HO₂⁻, as an oxidant", "peracetic acid, as an oxidant"], "about": "In our oxidations by peroxides, ωB97M-V is on average 14 kJ/mol (about 12% of the barrier) above CCSD(T) at 100 highest saddles whose O–O is over 1.7 Å, by up to 49, but on average level with it at 292 shorter ones. So a barrier with a long O–O is probably too high, and its choice between two mechanisms with unlike O–O lengths is unreliable."}, {"for": ["H₂O₂, as an oxidant", "HO₂⁻, as an oxidant", "peracetic acid, as an oxidant"], "about": "The products' complex is the lowest oxidised form that was found, which may lie further steps beyond the last saddle."}]}, {"quantity": "the path's highest free energy above the separate reactants at 25 °C, in kJ/mol", "methods_and_checks": ["Each cluster is a free molecule, whose name gives the bond that breaks after a dash, or as atoms 1 and 2 of its SMILES, and one step's rate isn't a film's etch rate. The functionals' values are def2-TZVPD single points by PySCF 2.15.1, in SMD water unless another continuum is named, on B3LYP-D4's structures, which a learned potential proposed, and with B3LYP-D4's vibrations. Any CCSD(T) is Psi4 1.11's DLPNO, with MP2's correction to the basis limit and ωB97M-V's solvation. The separate reactants are the cluster alone, and the etchant with its waters, each at 1 mol/L but for water, which is pure. Every method's barrier is along the path whose top is the lowest found by ωB97M-V, though it may start from a minimum beside that path, and every method's highest free energy is on that same path, which needn't be the lowest by the other methods. These calculations missed their check against measurements. ωB97M-V's barriers are 13 kJ/mol (17%) off on average for molecules in water, and order 49 of 53 clearly different pairs rightly, but its differences are about as far off as the measured ones are large. Against films' etch rates it's 27 kJ/mol (30%) off for Si, Ge and their compounds, and 44 (54%) too low for metals' oxides. It orders only 24 of 35 clear pairs of films rightly, and wrongly makes nitride faster than silica in dilute HF, and Ge slower than Si in H₂O₂.", {"for": ["OH⁻"], "about": "Water's own path also runs in such a bath, so a barrier above water's doesn't mean that this etchant slows the step."}, {"for": ["H₂O₂, as an oxidant", "HO₂⁻, as an oxidant", "peracetic acid, as an oxidant"], "about": "In our oxidations by peroxides, ωB97M-V is on average 14 kJ/mol (about 12% of the barrier) above CCSD(T) at 100 highest saddles whose O–O is over 1.7 Å, by up to 49, but on average level with it at 292 shorter ones. So a barrier with a long O–O is probably too high, and its choice between two mechanisms with unlike O–O lengths is unreliable."}, {"for": ["H₂O₂, as an oxidant", "HO₂⁻, as an oxidant", "peracetic acid, as an oxidant"], "about": "The products' complex is the lowest oxidised form that was found, which may lie further steps beyond the last saddle."}], "members": [{"member": "water", "ωB97M-V": 90.6, "PBE0-D3(BJ)": 77.2, "r²SCAN-D4": 62.9, "LC-ωPBE-D3(BJ)": 86.7, "CCSD(T)": 98.4, "ωB97M-V in C-PCM": 93.1}, {"member": "OH⁻", "ωB97M-V": 45.0, "PBE0-D3(BJ)": 44.7, "r²SCAN-D4": 40.7, "LC-ωPBE-D3(BJ)": 49.2, "CCSD(T)": 49.8, "ωB97M-V in C-PCM": 44.4}, {"member": "HF", "ωB97M-V": 55.0, "PBE0-D3(BJ)": 47.8, "r²SCAN-D4": 33.1, "LC-ωPBE-D3(BJ)": 53.2, "CCSD(T)": 66.7, "ωB97M-V in C-PCM": 60.5}, {"member": "F⁻", "ωB97M-V": 64.5, "PBE0-D3(BJ)": 65.1, "r²SCAN-D4": 55.2, "LC-ωPBE-D3(BJ)": 70.8, "CCSD(T)": 74.9, "ωB97M-V in C-PCM": 62.6}, {"member": "HF₂⁻", "ωB97M-V": 48.2, "PBE0-D3(BJ)": 47.7, "r²SCAN-D4": 40.6, "LC-ωPBE-D3(BJ)": 53.8, "CCSD(T)": 56.1, "ωB97M-V in C-PCM": 54.2}, {"member": "H₂O₂, as an oxidant", "ωB97M-V": 77.1, "PBE0-D3(BJ)": 63.5, "r²SCAN-D4": 59.3, "LC-ωPBE-D3(BJ)": 95.2, "CCSD(T)": 75.8, "ωB97M-V in C-PCM": 76.2}, {"member": "HO₂⁻, as an oxidant", "ωB97M-V": 65.5, "PBE0-D3(BJ)": 53.6, "r²SCAN-D4": 37.6, "LC-ωPBE-D3(BJ)": 90.4, "CCSD(T)": 52.2, "ωB97M-V in C-PCM": 63.0}, {"member": "peracetic acid, as an oxidant", "ωB97M-V": 45.0, "PBE0-D3(BJ)": 32.6, "r²SCAN-D4": 31.4, "LC-ωPBE-D3(BJ)": 60.4, "CCSD(T)": 41.7, "ωB97M-V in C-PCM": 51.1}], "agreement": {"margin": 4.0, "all methods": {"on_each_member's_sign": {"agree": 8, "disagree": 0}, "on_each_pair's_order": {"agree": 14, "disagree": 8, "too_close_to_tell": 6}}, "PBE0-D3(BJ) against ωB97M-V": {"on_each_member's_sign": {"agree": 8, "disagree": 0}, "on_each_pair's_order": {"agree": 21, "disagree": 0, "too_close_to_tell": 7}, "mean_difference": -7.34, "mean_absolute_difference_as_percent_of_the_mean_size": 12.2, "mean_absolute_difference_in_changes_between_members_as_percent_of_their_mean_size": 37.9}, "r²SCAN-D4 against ωB97M-V": {"on_each_member's_sign": {"agree": 8, "disagree": 0}, "on_each_pair's_order": {"agree": 18, "disagree": 2, "too_close_to_tell": 8}, "mean_difference": -16.3, "mean_absolute_difference_as_percent_of_the_mean_size": 26.5, "mean_absolute_difference_in_changes_between_members_as_percent_of_their_mean_size": 56.9}, "LC-ωPBE-D3(BJ) against ωB97M-V": {"on_each_member's_sign": {"agree": 8, "disagree": 0}, "on_each_pair's_order": {"agree": 19, "disagree": 2, "too_close_to_tell": 7}, "mean_difference": 8.6, "mean_absolute_difference_as_percent_of_the_mean_size": 16.3, "mean_absolute_difference_in_changes_between_members_as_percent_of_their_mean_size": 62.0}, "CCSD(T) against ωB97M-V": {"on_each_member's_sign": {"agree": 8, "disagree": 0}, "on_each_pair's_order": {"agree": 20, "disagree": 1, "too_close_to_tell": 7}, "mean_difference": 3.09, "mean_absolute_difference_as_percent_of_the_mean_size": 12.3, "mean_absolute_difference_in_changes_between_members_as_percent_of_their_mean_size": 50.7}, "ωB97M-V in C-PCM against ωB97M-V": {"on_each_member's_sign": {"agree": 8, "disagree": 0}, "on_each_pair's_order": {"agree": 22, "disagree": 0, "too_close_to_tell": 6}, "mean_difference": 1.78, "mean_absolute_difference_as_percent_of_the_mean_size": 5.3, "mean_absolute_difference_in_changes_between_members_as_percent_of_their_mean_size": 22.5}}}, {"quantity": "the free energy of the whole reaction with the neutral reagent, between separate molecules with no explicit water at 25 °C, in kJ/mol", "methods_and_checks": ["Each cluster is a free molecule, whose name gives the bond that breaks after a dash, or as atoms 1 and 2 of its SMILES, and one step's rate isn't a film's etch rate. The functionals' values are def2-TZVPD single points by PySCF 2.15.1, in SMD water unless another continuum is named, on B3LYP-D4's structures, which a learned potential proposed, and with B3LYP-D4's vibrations. Any CCSD(T) is Psi4 1.11's DLPNO, with MP2's correction to the basis limit and ωB97M-V's solvation. The separate reactants are the cluster alone, and the etchant with its waters, each at 1 mol/L but for water, which is pure.", "Against eight measured equilibria, ωB97M-V's net reactions are 28 kJ/mol (109%) too favourable for the four in which HF replaces a borate's OH, and 6 (47%) off on average for the rest.", {"for": ["HF"], "about": "Against the NBS tables (Wagman et al., J. Phys. Chem. Ref. Data 11, Suppl. 2, 1982), ωB97M-V in SMD hydrates a lone HF 14 kJ/mol (43%) too weakly, and a water 4 kJ/mol (16%) too strongly, which by itself makes the side with HF too high."}], "members": [{"member": "water", "ωB97M-V": -82.0, "PBE0-D3(BJ)": -74.5, "r²SCAN-D4": -86.4, "LC-ωPBE-D3(BJ)": -77.6, "CCSD(T)": -80.6, "ωB97M-V in C-PCM": -88.9}, {"member": "HF", "ωB97M-V": -121.5, "PBE0-D3(BJ)": -112.2, "r²SCAN-D4": -127.0, "LC-ωPBE-D3(BJ)": -116.5, "CCSD(T)": -120.0, "ωB97M-V in C-PCM": -125.6}, {"member": "H₂O₂, as an oxidant", "ωB97M-V": -439.5, "PBE0-D3(BJ)": -432.8, "r²SCAN-D4": -435.6, "LC-ωPBE-D3(BJ)": -439.6, "CCSD(T)": -450.9, "ωB97M-V in C-PCM": -436.5}, {"member": "peracetic acid, as an oxidant", "ωB97M-V": -442.9, "PBE0-D3(BJ)": -433.8, "r²SCAN-D4": -429.5, "LC-ωPBE-D3(BJ)": -444.0, "CCSD(T)": -451.5, "ωB97M-V in C-PCM": -437.9}], "agreement": {"margin": 4.0, "all methods": {"on_each_member's_sign": {"agree": 4, "disagree": 0}, "on_each_pair's_order": {"agree": 5, "disagree": 1}}, "PBE0-D3(BJ) against ωB97M-V": {"on_each_member's_sign": {"agree": 4, "disagree": 0}, "on_each_pair's_order": {"agree": 5, "disagree": 0, "too_close_to_tell": 1}, "mean_difference": 8.15, "mean_absolute_difference_as_percent_of_the_mean_size": 3.0, "mean_absolute_difference_in_changes_between_members_as_percent_of_their_mean_size": 0.7}, "r²SCAN-D4 against ωB97M-V": {"on_each_member's_sign": {"agree": 4, "disagree": 0}, "on_each_pair's_order": {"agree": 5, "disagree": 0, "too_close_to_tell": 1}, "mean_difference": 1.85, "mean_absolute_difference_as_percent_of_the_mean_size": 2.5, "mean_absolute_difference_in_changes_between_members_as_percent_of_their_mean_size": 4.6}, "LC-ωPBE-D3(BJ) against ωB97M-V": {"on_each_member's_sign": {"agree": 4, "disagree": 0}, "on_each_pair's_order": {"agree": 5, "disagree": 0, "too_close_to_tell": 1}, "mean_difference": 2.05, "mean_absolute_difference_as_percent_of_the_mean_size": 1.0, "mean_absolute_difference_in_changes_between_members_as_percent_of_their_mean_size": 1.6}, "CCSD(T) against ωB97M-V": {"on_each_member's_sign": {"agree": 4, "disagree": 0}, "on_each_pair's_order": {"agree": 5, "disagree": 0, "too_close_to_tell": 1}, "mean_difference": -4.27, "mean_absolute_difference_as_percent_of_the_mean_size": 2.1, "mean_absolute_difference_in_changes_between_members_as_percent_of_their_mean_size": 3.5}, "ωB97M-V in C-PCM against ωB97M-V": {"on_each_member's_sign": {"agree": 4, "disagree": 0}, "on_each_pair's_order": {"agree": 5, "disagree": 0, "too_close_to_tell": 1}, "mean_difference": -0.75, "mean_absolute_difference_as_percent_of_the_mean_size": 1.7, "mean_absolute_difference_in_changes_between_members_as_percent_of_their_mean_size": 3.1}}}]}